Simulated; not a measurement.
{"formula": "LaCuZn", "space_group": "C2/m", "property": "electric field gradients and quadrupole couplings", "method": {"name": "r²SCAN", "program": "dft", "known_error": "In our tests on 74 crystals, 83 quadrupole couplings of various elements lay typically 10% from the measured ones, and within 25% four times in five, though small ones can be far off."}, "notes": ["The gradients are for atoms at rest. Vzz is the tensor's principal value of largest size. A coupling is the size of eQVzz/h, for the isotope's tabulated quadrupole moment Q (Stone, IAEA, INDC(NDS)-0833, 2021)."], "caution": "Some of these results are doubtful; see the notes after them.", "values": {"sites": {"La": {"Vzz_1e21_V_per_m2": -4.78, "asymmetry": 0.65, "isotope": "139La", "quadrupole_coupling_size_MHz": 23.8, "highest_NQR_line_MHz": 4.88}, "Cu": {"Vzz_1e21_V_per_m2": 7.34, "asymmetry": 0.21, "Vzz_axis": "at 73° to its shortest bond (to Cu)", "isotope": "63Cu", "quadrupole_coupling_size_MHz": 39.1, "highest_NQR_line_MHz": 19.7}, "Zn": {"Vzz_1e21_V_per_m2": 3.0, "asymmetry": 0.02, "isotope": "67Zn", "quadrupole_coupling_size_MHz": 8.86, "highest_NQR_line_MHz": 2.66}}}, "structure": {"cell": {"a": 9.939, "b": 4.488, "c": 7.257, "beta": 129.61}, "sites": [["La", "4i", 0.051, 0, 0.2943], ["Cu", "4i", 0.3452, 0, 0.2899], ["Zn", "4i", 0.3245, 0, 0.8969]], "relaxed_in": "r²SCAN", "starting_structure": "a calculated one from the Alexandria database"}, "ground_state": {"method": "r²SCAN", "program": "dft", "energy_above_hull_meV_per_atom": 12, "magnetic_order": "none"}, "notes_on_the_results": {"notes": ["By Löwdin's projections, Cu's d orbitals hold 9.72 electrons, and dxy + dx²−y² − (dxz + dyz)/2 − dz² is +0.02, with z along the axis of Vzz. These counts move charge from anions to cations, so they compare only between sites with like neighbours, and to about 0.03 electron. A positive imbalance makes Vzz more positive, but uneven p orbitals, which aren't counted, often outweigh it.", "At La and Zn, a coarser mesh of k-points may change the gradient by up to a quarter, or by 0.04 × 10²¹ V/m² where it is small.", "The remaining notes are on the crystal's structure and ground state.", "Another structure of this formula, one from Alexandria in space group Pnma, lies 5 meV per atom below the crystal."]}, "run_times": {"this_property": ["r²SCAN single point with electric field gradients, 2 runs (6 atoms): 22 s (1,568 k-points) and 36 s (3,240 k-points) on 16 vCPUs (AMD EPYC).", "r²SCAN single point (6 atoms, 672 k-points): 36 s on 4 vCPUs (AMD EPYC).", "Together these used 18 vCPU-minutes."]}}